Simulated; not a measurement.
{"formula": "PbIBr", "space_group": "Pnma", "property": "point defect", "of": {"defect": "interstitial I"}, "method": {"name": "HSE06 supercell at one k-point, with the atoms held where r²SCAN+rVV10 left them after a search in PBEsol, and corrected for its size", "program": "VASP 6.6.1, with our DFT code for the band gap and the permittivities, and pydefect 0.10.1 for the correction", "known_error": "This sort of defect wasn't checked systematically, but donors' levels deeper than 0.1 eV were 0.3 eV from measured ones on average, and anion vacancies' 0.5 eV."}, "notes": ["Charges from +3 to −1 were calculated, in a supercell of 48 atoms whose images lie 12.4 Å apart. There, at one mean-value k-point, away from Γ, VASP relaxed 22 defect structures with PBEsol, and then, with r²SCAN+rVV10, the best at each charge that the defect held. A relaxation stops, often at its first step in the second functional, once it is predicted to gain under 4 meV more in the first or 8 meV in the second, and that gain is counted. One that runs out of steps may have up to 50 meV left. The size correction (after Kumagai and Oba) uses a static permittivity of 22 to 60 by axis.", "Each charge's spin was chosen at a k-point that splits degenerate levels, and in PBEsol unless another came close there, so a higher one may be the true one. Only its likeliest places were calculated, so a lower one may have been missed. Only the nearest neighbours are listed, so longer bonds may be left out.", "The remaining notes are on the crystal's structure and ground state.", "Without spin–orbit coupling, the gap in r²SCAN+rVV10 of a halide of Tl or Pb is typically about 10% too narrow.", "With spin–orbit coupling a gap in r²SCAN+rVV10 is usually too narrow, so it needn't be nearer the real one than the gap without."], "structure": {"cell": {"a": 8.664, "b": 4.443, "c": 10.485}, "sites": [["Pb", "4c", 0.1639, 0.25, 0.1546], ["I", "4c", 0.0004, 0.25, 0.6708], ["Br", "4c", 0.3428, 0.25, 0.4464]], "relaxed_in": "r²SCAN+rVV10", "starting_structure": "a calculated one from the Materials Project"}, "values": {"host_band_gap_eV": 3.26, "stable_charges": [3, 2, 1, -1], "further_charges_may_be_stable": true, "transition_levels": [{"charges": "+3/+2", "above_valence_band_eV": 0.22, "below_conduction_band_eV": 3.04}, {"charges": "+2/+1", "above_valence_band_eV": 0.23, "below_conduction_band_eV": 3.02}, {"charges": "+1/-1", "above_valence_band_eV": 1.98, "below_conduction_band_eV": 1.27}]}, "ground_state": {"method": "r²SCAN+rVV10", "program": "our DFT code", "energy_above_hull_meV_per_atom": 0, "magnetic_order": "none"}, "notes_on_the_results": {"notes": ["VASP then ran HSE06 on five of the defect's structures and on the perfect cell, with the atoms held. Those are the states that were stable in r²SCAN or might become so, and the hybrid hasn't tested any other charge. The valence-band top is the perfect cell's highest level, moved by r²SCAN's step from its k-point to the true top, and the gap of 3.3 eV is HSE06's by our DFT code. These values leave out spin–orbit coupling, which narrows the ground state's gap by 0.75 eV.", "As the Fermi level rises through the gap, the defect's charge goes from +3 to +2, then +1, then −1. (+3/+2) lies 0.22 eV above the valence-band top and 3.04 eV below the conduction-band bottom. (+2/+1) lies 0.23 eV above the valence-band top and 3.02 eV below the conduction-band bottom. (+1/−1) lies 1.98 eV above the valence-band top and 1.27 eV below the conduction-band bottom. It takes more than one electron at once (negative U), and there the charge 0 lies 0.43 eV higher.", "Counting from the valence-band top, the study from r²SCAN+rVV10's energies, in the same gap, has (+3/+2) at 0.09 eV; (+2/+1) at 0.37 eV; (+1/−1) at 1.96 eV.", "At a charge of −1, it has 3 Br at 3.22 to 3.73 Å, 5 Pb at 3.23 to 3.74 Å and 2 I at 3.27 to 3.48 Å, and one I atom has moved 1.3 Å away from it. At a charge of +1, it has 2 I at 2.81 to 2.86 Å, and 2 I atoms have moved 0.6 to 0.8 Å away from it. At a charge of +2, with one unpaired electron and 70% of the atoms' spin on three I, it has 2 I at 2.83 Å and 2 Br at 3.43 Å, and 2 I atoms have moved 0.7 to 0.8 Å away from it. At a charge of +3, it has 1 Br at 2.82 Å, 3 I at 2.84 to 2.97 Å and 1 Pb at 3.37 Å, and one Pb atom has moved 1.2 Å away from it.", "At a charge of +3 and −1 at least one starting structure didn't settle, or rearranged the whole cell, and is left out. That near the valence-band top, and at so high a charge, (+3/+2) and (+2/+1) may not lie in the gap at all, given the error of the correction for the cell's size. The search stops at a charge of +3, though the defect has more electrons to lose. So a level may be missing where the Fermi level is low.", "The charge +2 is stable by only 0.01 eV, which is within this method's error, so it may not be stable at all. In the study in r²SCAN, the last hole at a charge of +3 and +2 is bound hardly more deeply, if at all, than one that traps itself in the perfect crystal, which gains 0.27 eV with its self-interaction avoided. So it may belong or pass to the host, and those charges may not be stable. In such a compound of Pb, HSE06's gap may be too wide as well as too narrow, and the levels' depths err with it."]}, "run_times": {"this_property": ["Our DFT code, r²SCAN single point, 2 runs (12 atoms): 7 s (45 k-points) and 16 s (108 k-points) on 4 vCPUs (AMD EPYC).", "Our DFT code, r²SCAN single point with band energies, 3 runs (12 atoms): from 15 s (45 k-points, bands at 64 k-points) to 43 s (72 k-points, bands at 4 k-points) on 4 vCPUs, summing to 81 s.", "Our DFT code, r²SCAN single point with band energies (12 atoms, 45 k-points, bands at 27 k-points): 3 s on one H100 GPU.", "Our DFT code, HSE06 single point with band energies (12 atoms, 45 k-points, bands at 7 k-points): 3.0 min on 16 vCPUs (Intel Xeon).", "Our DFT code, r²SCAN DFPT Γ-point phonons, permittivity and Born charges with their ground state (12 atoms, 45 k-points, 84-point k-mesh for the density and further k-points of its own for the field's response): 6 s on one H100 GPU.", "Our DFT code, r²SCAN DFPT Γ-point phonons with their ground state (12 atoms, 96 k-points): 46 s on 16 vCPUs (AMD EPYC).", "pydefect, finite-size charge corrections, 28 runs: 2 to 3 s each on 4 vCPUs, summing to 69 s.", "Its runs, timed or not, include those on the perfect crystal, and the semilocal search for the defect's structures."]}}